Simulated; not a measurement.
{"formula": "Mg3NbPt12", "space_group": "P4/mmm", "property": "optical response and colour of a metal", "method": {"name": "r²SCAN", "program": "dft", "known_error": "In our tests on 21 metals, its reflectance near 633 nm missed the measured one by 4 percentage points in the median, but by 19 to 28 in copper, TiN and AuAl₂, and in an earlier test by 38 in VN."}, "notes": ["The spectrum is that of independent particles, without local fields or spin–orbit coupling. The free electrons' damping isn't calculated, but taken as 0.1 eV. The transitions between bands are smeared by 0.1 eV, and their lifetimes, which would smooth peaks and dips, are left out.", "A reflectance is a flat surface's at normal incidence, and the colour is that of its mirror reflection in daylight. They and ε are means over polarisations. The film is free-standing and has that mean ε, and the sunlight is AM1.5G. The sphere is far smaller than the wavelength, and a value for a range is a mean over photon energy.", "The lowest plasmon is taken as the first energy at which ε₁ rises through zero with an ε₂ under 2, or under 5 if that zero is sharp. The strongest peak of energy loss can lie far higher. Over 8 eV ε₁ often grazes zero, so the plasmon can be many eV wide, and another zero could have counted. Its energy hasn't been tested against measurement."], "structure": {"cell": {"a": 3.942, "c": 15.728}, "sites": [["Mg", "1a", 0, 0, 0], ["Mg", "2g", 0, 0, 0.2467], ["Nb", "1b", 0, 0, 0.5], ["Pt", "1c", 0.5, 0.5, 0], ["Pt", "1d", 0.5, 0.5, 0.5], ["Pt", "2h", 0.5, 0.5, 0.2498], ["Pt", "4i", 0, 0.5, 0.1244], ["Pt", "4i", 0, 0.5, 0.3764]], "relaxed_in": "r²SCAN", "starting_structure": "a calculated one from the Alexandria database"}, "values": {"unscreened_plasma_energy_of_free_electrons_eV": 4.16, "least_unscreened_plasma_energy_over_polarisations_eV": 3.36, "polarisation_of_plasmon_and_onset": "across c", "lowest_plasmon_eV": 21.46, "interband_onset_eV": null, "reflectance_percent": {"450 nm": 62, "550 nm": 65, "633 nm": 66, "650 nm": 67}, "permittivity_at_633_nm": {"ε1": -6.8, "ε2": 37}, "interband_ε2": {"0.5 eV": 52, "0.75 eV": 49, "1 eV": 45, "1.25 eV": 36, "1.5 eV": 35, "2 eV": 35, "3 eV": 16, "5 eV": 5.8}, "plasmonic_quality_−ε1/ε2_at_633_nm": 0.19, "colour_CIELAB": {"L*": 85, "a*": -1, "b*": 4, "C*": 4}, "sunlight_absorbed_by_an_opaque_piece_percent": 36, "daylight_through_a_10_nm_film_percent": 13, "width_of_hyperbolic_range_eV": 0.0, "absorption_of_a_small_sphere_in_water_um2_per_um3": {"400 to 700 nm": 11, "700 to 1350 nm": 3.4}, "mean_interband_ε2_from_800_to_2500_nm": 43}, "ground_state": {"method": "r²SCAN", "program": "dft", "energy_above_hull_meV_per_atom": 2, "magnetic_order": "none"}, "notes_on_the_results": {"notes": ["The free electrons' plasma energy is 4.16 eV (4.5 across c and 3.4 along c). The plasmon is given for light polarised across c, where the crystal conducts best. That polarisation's ε₁ first rises through zero at 1.13 eV, but with an ε₂ of 41 that is too damped to count as a plasmon. The lowest zero that is sharp, or has little loss, is the plasmon at 21.46 eV.", "Up to 8 eV, the mean ε₂ of the transitions between bands has a local peak of 46 at 1.8 eV. For light polarised across c, the ε₂ of the transitions between bands is already over 1 at 0.3 eV, the lowest energy that is looked at, so no onset is given. A clear window, in which it stays under 1 just above the plasmon, is looked for only where the plasmon lies under 5 eV.", "The absorption of a small sphere of it in water has no strong, clear peak between 0.5 and 5 eV, but rises to 92 μm² per μm³ by 5 eV. The sphere's plasmon needs ε₁ near −3.5 and a small ε₂.", "From 0.78 eV to 1.11 eV, ε₁ is negative for one polarisation and positive for another, and that is the widest of several such stretches. But to count as hyperbolic it has to be larger in size than ε₂ in both, and no such range is 0.05 eV wide. Within that stretch it comes nearest at 0.98 eV, where ε is −1.3 + 45i across c and 1.6 + 51i along c."]}, "run_times": {"this_property": ["r²SCAN single point with independent-particle optics (16 atoms, 256 k-points, 128-point k-mesh for the optics, 271 bands, k·p interpolation between the k-points): 6.0 min on 4 vCPUs (Intel Xeon)."]}}